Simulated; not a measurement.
{"material": "amorphous Ta₇₀C₃₀", "nominal_atomic_percent": {"C": 30, "Ta": 70}, "how_its_cells_were_made": "The learned potential PET-MAD-S 1.6 cooled 6 melts of about 100 atoms (starting temperature 4500 K) at 120 to 370 K/ps, with its pressure corrected to DFT's, to 45% of their starting temperature, and then to 300 K in a few ps. VASP, in r²SCAN at one k-point, without spin, then relaxed each glass's atoms and volume at 0 K. So fast a quench leaves more disorder than a real glass has, and the composition may really crystallise or unmix.", "cell": "Number 6 of 6. One cell's values scatter about the glass's.", "atoms_in_the_cell": {"C": 30, "Ta": 70}, "structure": {"method": "A learned potential's quench, relaxed in r²SCAN by VASP.", "cubic_cell_side_angstrom": 11.337, "positions_angstrom": {"C": [[4.19, 7.52, 5.49], [2.33, 7.05, 0.89], [10.29, 8.57, 10.15], [4.75, 7.77, 1.09], [10.6, 0.92, 4.64], [7.63, 6.74, 9.68], [6.99, 8.31, 3.84], [10.82, 3.5, 1.23], [7.17, 11.28, 2.89], [0.94, 5.5, 4.23], [9.47, 2.51, 9.54], [2.02, 11.11, 5.14], [4.81, 4.17, 7.91], [10.83, 11.21, 8.22], [7.52, 10.52, 10.98], [0.77, 8.82, 6.4], [3.79, 11.1, 7.8], [9.68, 6.93, 3.92], [8.45, 5.33, 1.12], [2.76, 3.93, 1.09], [3.69, 7.88, 8.5], [5.1, 5.33, 11.03], [4.89, 1.64, 9.97], [4.02, 9.88, 3.63], [10.18, 5.83, 6.92], [7.68, 3.67, 4.53], [2.04, 10.14, 0.02], [2.05, 5.59, 7.02], [6.51, 2.81, 2.23], [1.26, 6.56, 9.82]], "Ta": [[3.09, 9.07, 1.57], [1.71, 7.51, 7.92], [3.64, 0.46, 0.1], [4.18, 6.08, 7.4], [1.49, 4.59, 9.01], [6.44, 10.22, 4.72], [8.32, 6.87, 7.56], [5.51, 9.47, 0.08], [5.97, 4.64, 3.64], [5.05, 2.1, 7.81], [9.66, 4.35, 10.92], [10.52, 6.6, 9.23], [6.36, 7.11, 5.67], [7.46, 9.59, 7.25], [5.82, 11.14, 9.26], [1.55, 10.64, 7.25], [9.75, 10.19, 0.31], [6.33, 5.11, 9.18], [3.99, 5.64, 1.6], [0.67, 10.9, 1.56], [9.3, 4.05, 7.91], [1.11, 5.3, 0.38], [11.27, 2.07, 8.28], [10.68, 5.31, 2.74], [8.16, 8.81, 9.87], [7.33, 1.14, 6.96], [7.2, 0.92, 0.86], [6.7, 1.75, 4.08], [6.65, 4.11, 0.65], [9.96, 1.65, 0.28], [7.3, 2.57, 9.7], [9.67, 0.03, 6.38], [3.05, 5.82, 4.85], [2.88, 3.52, 6.97], [3.52, 6.81, 10.4], [3.2, 9.72, 9.53], [3.95, 3.66, 10.31], [10.37, 9.09, 7.79], [4.49, 9.21, 6.92], [8.6, 3.41, 2.57], [1.09, 1.65, 5.55], [4.98, 7.85, 3.34], [2.61, 8.89, 4.87], [6.71, 4.01, 6.45], [6.53, 6.88, 0.28], [1.5, 7.07, 2.8], [11.25, 2.1, 2.93], [4.04, 0.29, 5.63], [0.62, 11.18, 10.06], [7.61, 9.33, 1.93], [5.1, 11.15, 2.44], [8.81, 8.61, 4.95], [4.35, 2.6, 1.85], [9.42, 2.58, 5.27], [9.51, 7.15, 0.43], [8.83, 5.4, 5.18], [1.91, 3.84, 3.17], [9.27, 0.19, 3.02], [0.29, 4.41, 5.99], [7.87, 6.58, 2.82], [1.48, 2.39, 0.32], [2.7, 1.36, 8.92], [4.11, 2.91, 4.65], [0.13, 10.3, 4.51], [5.8, 7.93, 8.94], [2.5, 0.62, 3.16], [10.45, 8.52, 2.58], [11.28, 7.15, 5.35], [0.87, 8.29, 11.1], [8.9, 0.3, 9.25]]}}, "density": {"method": "The volume that VASP's r²SCAN gave after the learned potential's quench.", "known_error": "Against 31 measured amorphous metals it was 3% high on average, and its root-mean-square error in a change was 9%.", "g_per_cm3": 14.8}, "resistivity": {"method": "Calculated by the Kubo–Greenwood formula, in r²SCAN without spin, by our plane-wave PAW DFT code, at 500 eV on a shifted 3×3×3 mesh. The formula's delta function is broadened to a half-width of 0.1 eV at 1/e of its height. The conductivity is averaged over the axes. The structure is VASP's relaxed one, with no thermal motion, so the temperature enters only by the Fermi function. Spin–orbit coupling, localisation beyond the cell, and a real sample's impurities, voids and surfaces are left out.", "known_error": "It narrowly missed our bar on 93 measured amorphous metals with under 40% of Mn, Fe and Co. It was about 10% low on average, and the root-mean-square error of the logarithm was 26% (32% among films), against 53% for one constant. By a split made afterwards, the 71 that are based on transition metals give 21% against 28%, with 83% of clearly different pairs in the right order, where our bar is 85%. All ten that measure over 300 µΩ cm came out at 0.4 to 0.7 of that. Only one of the 93 held nitrogen, and none was a boride or phosphide of an early transition metal.", "cautions": ["Some of these results are doubtful; see the notes after them."], "at_300_k_microohm_cm": 198.0, "at_other_broadenings_microohm_cm": {"0.05 eV": 222.0, "0.2 eV": 192.0, "0.4 eV": 186.0}, "notes_on_the_results": {"cautions": ["In this cell, the program found no broadening at which the conductivity is level at 300 K.", "Among the checked alloys that were calculated at 100 to 200 µΩ cm, one constant did as well as this method (22%), so a small difference from another such alloy may not be real."]}}, "density_of_states": {"method": "Our sums over the same levels, in r²SCAN without spin, by our plane-wave PAW DFT code, each broadened by exp(−x²/s²) with s = 0.15 eV, and counting both spins.", "known_error": "It wasn't checked against measurements. A measured Sommerfeld coefficient is larger than the bare one, by the electrons' coupling to vibrations and spins.", "at_the_fermi_level_per_ev_and_atom": 0.46}, "run_times": ["r²SCAN ground state and Kubo–Greenwood sums in our DFT code (100 atoms): 204 s on 16 vCPUs (AMD EPYC)."]}